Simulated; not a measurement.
{"material": "amorphous Mo₅₈Ta₄₂", "family": "amorphous metals", "design": {"base": "Mo", "second": "Ta", "second_percent": 42, "third": null, "third_percent": 0, "fourth": null, "fourth_percent": 0}, "nominal_atomic_percent": {"Mo": 58.0, "Ta": 42.0}, "method": "One cell of this glass, which learned potentials quenched from the melt and DFT then relaxed. One cell's values scatter about the glass's. So fast a quench leaves more disorder than a real glass has, and the composition may really crystallise or unmix. VASP then calculated the cells in r²SCAN at one k-point, without spin. A cell counts as relaxed if no force is over 0.15 eV/Å. For the moduli, our DFT code relaxed the atoms of this cell further, to a tolerance of 0.01 eV/Å, in r²SCAN at one k-point, at VASP's volume and with spin treated as in VASP. No atom moved by more than 0.02 Å. Our DFT code then relaxed the atoms again under each of six strains, at ±1%. A cell gives no moduli if an atom then moves by over 0.15 Å. One k-point is coarse for a metal, so a finer mesh could move the moduli either way. The moduli are Voigt's averages, an upper bound. Neighbours are counted within the mean of their solid-angle shells, and their means are over the atoms. The mean bond length averages each kind of bond's median. The formation energy is from the elements' crystals and molecules, whose runs had their own cutoff and k-meshes, with no correction.", "check_against_measurements": {"summary": "Against measurements on amorphous metals, this method's mean error, and its root-mean-square error in a change, were: density 3% high and 9% (31 cases); Young's modulus 9% low and 17% (58 cases, and 2 with no value). Over amorphous materials of all sorts, they were 1% high and 2% for 50 bond lengths, and 1% high and 13% for 53 coordination numbers. No formation energy or thermal conductivity was compared. Magnetisations were compared almost only for alloys rich in Fe, Co and Ni. The spins start parallel, so a dilute alloy can keep a moment here and really be no ferromagnet, as Co₄₅Y₅₅ did, with 0.12 T. Moduli for which DFT relaxed the atoms under strain, as here, weren't compared with measurements. In those that were, a learned potential proposed how the atoms shift, which relaxes them less fully, and so gives stiffer values. So this record's method is probably further below measured moduli, on average, than that comparison shows.", "properties": {"density": {"bar": "missed, with an error in a change of 9%, against a bar of 5.5% and 80% for predicting no change", "least_change_taken_as_resolved": "10%"}, "Young's modulus": {"bar": "unchecked", "least_change_taken_as_resolved": "22%"}}}, "atoms_in_the_cell": {"Mo": 58, "Ta": 42}, "density_g_per_cm3": 12.763, "youngs_modulus_gpa": 126.449, "mean_coordination": 12.92, "mean_bond_length_angstrom": 2.95, "formation_energy_ev_per_atom": 0.2, "bulk_modulus_gpa": 219.227, "shear_modulus_gpa": 45.036, "failures": [], "structure_from_the_learned_potential": {"cubic_cell_side_angstrom": 11.965, "positions_angstrom": {"Mo": [[8.526, 10.742, 2.98], [8.468, 8.252, 6.943], [6.995, 6.403, 7.713], [8.707, 3.75, 8.048], [6.549, 1.291, 2.575], [5.176, 2.022, 4.672], [8.741, 5.865, 2.814], [0.822, 7.295, 1.643], [0.391, 0.185, 8.424], [3.067, 11.01, 7.84], [5.421, 10.632, 3.727], [9.095, 2.094, 2.499], [3.653, 9.152, 5.763], [3.668, 3.291, 10.546], [2.328, 1.285, 6.593], [2.769, 2.644, 3.25], [3.065, 4.108, 5.919], [7.834, 11.0, 7.836], [4.683, 6.852, 6.364], [0.868, 2.21, 4.695], [10.562, 11.716, 1.494], [6.522, 8.352, 11.445], [1.332, 4.783, 3.363], [1.913, 6.307, 7.157], [8.844, 6.798, 0.11], [4.28, 5.098, 8.368], [11.101, 2.675, 6.577], [8.081, 1.549, 9.854], [10.636, 9.719, 8.207], [3.266, 6.43, 2.024], [0.341, 9.914, 0.841], [0.355, 4.865, 5.752], [0.091, 11.648, 5.842], [4.512, 5.539, 11.575], [9.726, 10.307, 5.781], [10.489, 3.737, 3.958], [9.524, 4.332, 10.477], [10.252, 8.136, 1.814], [2.503, 1.872, 0.578], [1.12, 9.493, 6.877], [4.335, 2.303, 7.666], [0.53, 3.413, 10.942], [1.252, 10.215, 9.94], [8.286, 8.731, 9.617], [10.516, 0.722, 4.187], [2.819, 11.051, 0.341], [5.42, 0.412, 9.007], [4.831, 7.84, 3.702], [2.108, 8.052, 11.45], [2.082, 7.149, 4.63], [7.003, 10.958, 10.422], [6.789, 9.315, 5.357], [9.643, 6.734, 8.927], [8.601, 2.698, 5.427], [11.664, 6.126, 11.162], [9.673, 0.66, 7.292], [5.004, 7.261, 9.746], [6.901, 6.545, 4.667]], "Ta": [[0.07, 2.466, 1.947], [2.614, 9.379, 2.741], [8.019, 0.542, 0.516], [0.38, 0.516, 11.544], [2.721, 11.454, 4.785], [0.399, 7.635, 9.034], [11.295, 6.484, 3.737], [6.108, 4.242, 6.324], [7.241, 8.432, 2.365], [11.859, 9.518, 3.874], [7.48, 3.556, 0.44], [7.195, 5.802, 10.403], [5.738, 9.315, 8.112], [4.481, 8.452, 0.939], [9.909, 11.462, 10.205], [4.258, 10.192, 10.41], [9.273, 5.432, 5.91], [4.727, 3.4, 1.604], [10.746, 4.831, 1.24], [4.46, 5.059, 4.016], [5.211, 11.589, 6.356], [6.229, 5.976, 1.643], [7.094, 3.911, 3.54], [10.068, 2.166, 11.876], [5.983, 10.746, 1.024], [10.858, 8.705, 10.932], [4.034, 0.44, 2.356], [5.267, 1.191, 11.606], [3.03, 8.285, 8.559], [1.923, 4.664, 0.7], [1.695, 3.313, 8.138], [2.161, 5.606, 9.876], [8.722, 9.779, 0.337], [7.689, 0.167, 4.969], [6.995, 1.666, 7.201], [9.247, 8.163, 4.371], [6.26, 3.43, 9.419], [11.44, 4.988, 8.354], [1.129, 0.013, 2.57], [10.908, 2.211, 9.265], [11.281, 7.552, 6.377], [2.682, 0.881, 9.878]]}}, "structure_relaxed_by_dft": {"cubic_cell_side_angstrom": 11.965, "positions_angstrom": {"Mo": [[8.394, 10.777, 2.961], [8.519, 8.296, 6.957], [7.07, 6.389, 7.691], [8.711, 3.81, 8.083], [6.478, 1.237, 2.485], [5.151, 1.969, 4.666], [8.756, 5.742, 2.932], [0.862, 7.265, 1.719], [0.318, 0.095, 8.471], [3.039, 11.06, 7.839], [5.452, 10.744, 3.806], [9.061, 2.061, 2.491], [3.601, 9.147, 5.741], [3.666, 3.262, 10.527], [2.257, 1.279, 6.586], [2.807, 2.638, 3.356], [3.071, 4.069, 5.929], [7.82, 11.054, 7.791], [4.698, 6.916, 6.365], [0.796, 2.155, 4.613], [10.553, 11.609, 1.417], [6.552, 8.342, 11.399], [1.369, 4.751, 3.335], [1.942, 6.372, 7.136], [8.847, 6.81, 0.155], [4.246, 5.106, 8.29], [11.116, 2.686, 6.598], [8.041, 1.611, 9.882], [10.643, 9.802, 8.18], [3.32, 6.367, 2.081], [0.472, 9.851, 0.999], [0.416, 4.852, 5.801], [0.046, 11.656, 5.873], [4.622, 5.423, 11.519], [9.683, 10.382, 5.74], [10.546, 3.755, 3.915], [9.551, 4.354, 10.515], [10.313, 8.104, 1.8], [2.473, 1.919, 0.61], [1.177, 9.497, 6.879], [4.317, 2.304, 7.631], [0.512, 3.447, 10.936], [1.286, 10.204, 9.98], [8.319, 8.749, 9.655], [10.488, 0.735, 4.165], [2.741, 11.065, 0.266], [5.394, 0.464, 8.995], [4.899, 7.888, 3.654], [2.099, 7.921, 11.403], [2.109, 7.209, 4.604], [6.947, 10.926, 10.407], [6.788, 9.341, 5.411], [9.675, 6.796, 8.974], [8.647, 2.839, 5.42], [11.675, 6.21, 11.194], [9.645, 0.717, 7.236], [5.043, 7.153, 9.677], [6.94, 6.521, 4.675]], "Ta": [[0.024, 2.418, 1.909], [2.781, 9.425, 2.685], [7.946, 0.489, 0.474], [0.35, 0.487, 11.54], [2.701, 11.453, 4.792], [0.408, 7.674, 9.085], [11.366, 6.456, 3.793], [6.09, 4.271, 6.34], [7.25, 8.37, 2.37], [0.024, 9.411, 3.946], [7.406, 3.504, 0.427], [7.279, 5.802, 10.398], [5.761, 9.319, 8.077], [4.434, 8.207, 0.725], [9.791, 11.492, 10.187], [4.263, 10.165, 10.366], [9.395, 5.49, 5.984], [4.665, 3.413, 1.639], [10.774, 4.847, 1.227], [4.515, 5.074, 4.076], [5.211, 11.608, 6.368], [6.284, 5.938, 1.628], [7.019, 3.796, 3.482], [10.036, 2.141, 11.878], [5.837, 10.634, 1.099], [10.878, 8.87, 10.974], [3.955, 0.415, 2.305], [5.222, 1.18, 11.61], [3.055, 8.276, 8.56], [1.911, 4.676, 0.687], [1.663, 3.317, 8.15], [2.162, 5.568, 9.854], [8.691, 9.775, 0.407], [7.674, 0.282, 4.933], [6.999, 1.739, 7.183], [9.288, 8.164, 4.354], [6.238, 3.49, 9.423], [11.449, 5.051, 8.388], [1.063, 0.009, 2.658], [10.895, 2.208, 9.259], [11.292, 7.617, 6.406], [2.626, 0.927, 9.859]]}}, "run_times": ["tight r²SCAN relaxation in our DFT code, 6 runs (100 atoms): 59 to 89 s each on 16 vCPUs (AMD EPYC, Intel Xeon).", "r²SCAN relaxations in our DFT code at a strain of each sign, 36 runs (100 atoms): 100 to 295 s each on 16 vCPUs (AMD EPYC, Intel Xeon)."]}